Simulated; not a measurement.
{"material": "amorphous SiO₂/largely crystalline HfO₂ with an oxide layer of 75% Ge and 25% Po", "family": "dipole layers between amorphous silica and largely crystalline hafnia", "design": {"dopant": "Po", "codopant": "Ge", "share": 75}, "added_cations_1e14_per_cm2": {"Ge": 5.44, "Po": 1.81}, "method": "Learned potentials made this structure. NEP89 quenched the two films, and PET-MAD relaxed them, and then, with every mass set to 25 u, melted the middle of the stack at 5000 K, held it at 3200 K for 4.5 ps, cooled it to 1400 K in 9 ps and then to 100 K, and relaxed it. r²SCAN at 500 eV (PAW, Γ point, dipole correction) then relaxed it for up to 12 steps, towards 0.12 eV/Å. Atoms tagged 0 stayed where the potentials put them, and those tagged 2 moved as one body. The undoped stacks' and crystalline oxides' values were calculated beforehand in the DFT code, with the same PAW files. A threshold shift is the vacuum step of a blank, which is the same stack with a layer of HfO₂, less this stack's.", "check_against_measurements": "This method missed its check: for six elements, differences between mean shifts were 0.32 V off, where 0.25 was allowed and predicting no change gives 0.44. That supports a large change's direction, and not its size. The other quantities are unchecked. No measured shift was compared for Ge. No measured shift was compared for Po.", "limits": "There is no silicon channel, gate metal or fixed charge, and the layer was put at the interface by hand. The potentials have no explicit long-range electrostatics. PET-MAD's energies favour large dipoles more than r²SCAN's do, so it probably exaggerates differences between layers. The slab's free faces can set its gap. The melt's height is fixed by an assumed volume for each oxide, which the added thickness mostly repeats.", "note": "This is one small glass. Its step scatters from glass to glass by 0.6 to 1.2 V, depending on the layer, so only the mean of many is a prediction. A state's shares are as the DFT code divides it among the atoms, and another division would give other shares.", "zero_of_the_shifts": "The blank only adds HfO₂ to HfO₂, which should shift nothing, yet its vacuum step lies 0.26 ± 0.05 V from that of the stack with no layer, for an unknown cause. So the zero of these shifts is unsure by about that much, and those from the blank were mostly more negative than the measured ones.", "threshold_shift_of_all_cells_V": {"mean": -0.609, "standard_error": 0.074, "cells": 126, "mean_from_the_stack_with_no_layer": -0.348}, "r2SCAN": {"vacuum_step_hafnia_less_silica_eV": -0.524, "slab_gap_eV": 2.798, "highest_filled_state_shares": {"Si": 0.0, "O": 0.95, "Hf": 0.05, "Ge": 0.0, "Po": 0.0}, "lowest_empty_state_shares": {"Si": 0.04, "O": 0.44, "Hf": 0.0, "Ge": 0.0, "Po": 0.51}, "threshold_shift_V": -1.102, "largest_force_left_eV_per_angstrom": 0.052, "dopants": {"Ge": {"effective_coordination_number": 4.09, "oxygen_bond_angstrom": 1.774, "share_of_its_oxygens_on_Si": 0.25, "share_of_its_oxygens_on_Hf": 0.45}, "Po": {"effective_coordination_number": 3.39, "oxygen_bond_angstrom": 2.052, "share_of_its_oxygens_on_Si": 0.57, "share_of_its_oxygens_on_Hf": 0.29}}, "Si_O_Si_bridges": 41, "oxygens_on_one_Si": 14, "O_O_bonds": 0}, "structure_from_the_learned_potentials": {"cell_angstrom": [10.5, 10.5, 29.0], "elements": "Si Si O O Si O O Si O Si Si Si O O O O Si Si O O O O Si O O O O O Si O Si O O O O O Si O Si O Si O O O O O O O O O Si O Si Si Si Si O Si O O O O O Si Si O O O O O O Si O O O O O O Hf O O O O O Hf O O Hf O Hf O O Hf O O O Hf Hf O Hf Hf O O Hf O O O O Hf Hf O Hf Hf Hf O O O O Hf O O O O O O O Hf O Hf Hf O O Hf O O O O Hf Hf Hf O Hf O O Ge O O O O O O Po Ge O O O Ge Ge O Ge Ge Po O O O O O O", "tags": "100111101110010111010010101001011010100111000111111010001110000100111010112212212112222221111121121222211212222121211112221111112122212121211122111111111111111111111111", "positions_angstrom": [[9.574, 2.867, 10.076], [10.06, 7.42, 6.166], [2.42, 7.739, 7.305], [3.759, 7.956, 9.593], [9.927, 3.769, 15.378], [1.287, 6.38, 13.936], [6.422, 5.45, 10.022], [6.4, 3.985, 6.713], [6.554, 1.033, 10.827], [2.699, 1.268, 11.904], [5.863, 1.876, 12.051], [7.18, 6.887, 5.86], [9.618, 8.591, 7.218], [1.83, 0.167, 12.759], [2.889, 2.609, 8.229], [8.777, 6.42, 9.273], [0.733, 3.46, 12.449], [7.844, 5.128, 9.295], [6.654, 5.325, 5.77], [9.063, 5.138, 15.676], [2.307, 5.9, 5.509], [6.117, 7.909, 5.129], [5.248, 4.76, 10.86], [0.992, 3.598, 6.703], [4.154, 4.122, 9.865], [8.722, 7.001, 5.3], [1.474, 7.791, 16.312], [6.251, 1.048, 8.277], [8.091, 9.01, 7.583], [4.503, 6.047, 11.548], [3.432, 8.661, 8.155], [2.269, 0.944, 10.368], [3.58, 2.467, 15.378], [0.709, 1.144, 8.15], [0.312, 3.382, 9.156], [4.889, 4.062, 7.282], [9.127, 6.259, 16.817], [2.571, 5.163, 7.983], [4.986, 8.916, 5.754], [2.223, 7.277, 11.596], [1.587, 0.126, 9.117], [1.051, 4.897, 11.775], [0.806, 8.001, 5.262], [0.138, 6.085, 6.927], [6.625, 2.439, 6.132], [4.327, 1.267, 12.196], [5.732, 3.498, 11.798], [9.132, 7.728, 16.165], [10.223, 2.578, 11.528], [8.498, 4.021, 10.286], [3.754, 7.443, 11.122], [2.778, 10.134, 8.148], [1.09, 6.402, 12.338], [1.266, 2.675, 8.038], [3.678, 4.028, 8.349], [6.469, 0.862, 6.652], [4.457, 8.653, 11.976], [0.237, 10.274, 12.936], [6.904, 1.638, 13.323], [7.447, 4.266, 7.912], [7.717, 10.283, 6.596], [4.834, 8.659, 7.361], [3.55, 8.438, 5.068], [7.352, 0.756, 9.451], [1.484, 5.181, 6.757], [7.299, 7.582, 7.346], [0.878, 9.242, 9.566], [7.843, 9.666, 9.097], [8.744, 1.582, 9.478], [5.354, 0.035, 5.727], [0.294, 9.102, 14.035], [2.321, 7.546, 5.69], [9.837, 9.88, 11.661], [10.176, 0.667, 19.964], [3.592, 4.317, 23.881], [6.037, 7.811, 23.929], [2.479, 9.353, 18.305], [6.357, 6.06, 22.117], [7.474, 0.812, 22.397], [2.478, 6.134, 18.406], [3.636, 6.056, 21.92], [0.076, 3.734, 13.89], [2.397, 7.856, 20.329], [8.89, 9.559, 21.92], [7.474, 4.311, 22.403], [8.844, 7.812, 23.878], [3.591, 0.812, 23.872], [2.225, 7.809, 22.398], [6.032, 0.807, 23.922], [1.277, 4.374, 18.309], [4.985, 0.741, 20.314], [1.272, 0.385, 16.338], [9.065, 9.51, 19.792], [6.432, 8.092, 16.537], [8.838, 0.814, 23.873], [8.762, 2.588, 15.397], [1.302, 7.74, 18.627], [10.138, 6.059, 23.506], [10.423, 6.118, 17.87], [2.225, 4.311, 22.403], [4.89, 9.557, 23.5], [6.356, 2.562, 22.114], [1.11, 9.56, 22.119], [6.565, 4.098, 18.378], [3.26, 3.738, 17.91], [6.036, 4.306, 23.932], [5.495, 6.014, 18.42], [8.884, 2.565, 21.92], [4.888, 6.058, 23.508], [2.222, 0.811, 22.401], [3.635, 2.567, 21.922], [9.065, 6.023, 19.835], [7.477, 7.809, 22.402], [3.91, 2.494, 19.713], [1.106, 6.059, 22.111], [7.695, 0.93, 20.26], [6.609, 7.986, 13.794], [7.677, 7.756, 20.177], [9.331, 2.631, 19.789], [8.842, 4.317, 23.878], [3.638, 9.557, 21.916], [1.105, 2.56, 22.111], [2.416, 0.773, 20.275], [4.88, 7.807, 19.976], [2.543, 4.2, 20.233], [7.756, 4.444, 20.264], [1.212, 0.581, 18.588], [7.614, 9.788, 18.446], [10.137, 9.559, 23.508], [3.98, 5.873, 19.786], [0.787, 7.807, 23.928], [0.781, 0.811, 23.93], [4.887, 2.56, 23.507], [2.167, 2.699, 12.439], [0.785, 4.307, 23.928], [5.112, 4.1, 19.925], [3.594, 7.81, 23.871], [3.802, 9.537, 19.85], [10.136, 2.56, 23.505], [6.347, 7.874, 18.524], [5.707, 4.079, 16.512], [10.487, 9.163, 15.939], [6.361, 9.558, 22.109], [8.884, 6.062, 21.92], [8.346, 1.32, 14.287], [10.412, 9.446, 18.053], [0.61, 3.822, 16.463], [8.22, 10.241, 15.23], [5.233, 9.741, 18.349], [10.224, 7.754, 19.944], [3.203, 5.332, 15.612], [9.7, 8.248, 10.348], [4.936, 8.569, 13.633], [0.645, 2.477, 18.661], [3.607, 7.965, 14.588], [3.182, 1.274, 18.018], [4.009, 3.947, 16.334], [6.87, 9.06, 15.22], [10.178, 7.1, 11.948], [6.343, 0.57, 19.079], [2.438, 6.811, 15.158], [3.355, 0.59, 16.138], [5.388, 10.004, 14.636], [10.351, 4.48, 19.872], [9.926, 1.02, 13.612], [5.771, 2.128, 18.412], [8.29, 3.029, 18.215], [7.964, 6.093, 17.986]]}, "structure_after_r2SCAN": {"cell_angstrom": [10.5, 10.5, 29.0], "elements": "Si Si O O Si O O Si O Si Si Si O O O O Si Si O O O O Si O O O O O Si O Si O O O O O Si O Si O Si O O O O O O O O O Si O Si Si Si Si O Si O O O O O Si Si O O O O O O Si O O O O O O Hf O O O O O Hf O O Hf O Hf O O Hf O O O Hf Hf O Hf Hf O O Hf O O O O Hf Hf O Hf Hf Hf O O O O Hf O O O O O O O Hf O Hf Hf O O Hf O O O O Hf Hf Hf O Hf O O Ge O O O O O O Po Ge O O O Ge Ge O Ge Ge Po O O O O O O", "tags": "100111101110010111010010101001011010100111000111111010001110000100111010112212212112222221111121121222211212222121211112221111112122212121211122111111111111111111111111", "positions_angstrom": [[9.55, 2.808, 10.052], [10.06, 7.42, 6.166], [2.42, 7.739, 7.305], [3.746, 7.951, 9.598], [9.614, 3.598, 15.337], [1.109, 6.262, 13.821], [6.408, 5.371, 10.066], [6.4, 3.985, 6.713], [6.478, 0.972, 10.83], [2.542, 1.177, 11.949], [5.714, 1.778, 12.052], [7.18, 6.887, 5.86], [9.618, 8.591, 7.218], [1.626, 0.053, 12.736], [2.889, 2.609, 8.229], [8.713, 6.401, 9.255], [0.562, 3.321, 12.476], [7.82, 5.086, 9.314], [6.654, 5.325, 5.77], [8.693, 4.926, 15.616], [2.307, 5.9, 5.509], [6.117, 7.909, 5.129], [5.209, 4.711, 10.895], [0.992, 3.598, 6.703], [4.123, 4.121, 9.866], [8.722, 7.001, 5.3], [1.044, 7.529, 16.279], [6.251, 1.048, 8.277], [8.091, 9.01, 7.583], [4.481, 6.021, 11.556], [3.432, 8.661, 8.155], [2.18, 0.93, 10.383], [3.126, 2.205, 15.418], [0.709, 1.144, 8.15], [0.289, 3.356, 9.151], [4.889, 4.062, 7.282], [8.664, 6.039, 16.774], [2.571, 5.163, 7.983], [4.986, 8.916, 5.754], [2.1, 7.039, 11.415], [1.571, 0.112, 9.108], [0.869, 4.725, 11.74], [0.806, 8.001, 5.262], [0.138, 6.085, 6.927], [6.625, 2.439, 6.132], [4.178, 1.182, 12.181], [5.629, 3.409, 11.81], [8.686, 7.505, 16.091], [10.149, 2.4, 11.49], [8.511, 3.99, 10.285], [3.646, 7.363, 11.107], [2.778, 10.134, 8.148], [0.949, 6.25, 12.23], [1.266, 2.675, 8.038], [3.678, 4.028, 8.349], [6.469, 0.862, 6.652], [4.149, 8.577, 12.077], [0.033, 10.139, 12.921], [6.674, 1.466, 13.353], [7.447, 4.266, 7.912], [7.717, 10.283, 6.596], [4.834, 8.659, 7.361], [3.55, 8.438, 5.068], [7.309, 0.721, 9.47], [1.484, 5.181, 6.757], [7.299, 7.582, 7.346], [0.874, 9.225, 9.548], [7.816, 9.632, 9.103], [8.693, 1.55, 9.44], [5.354, 0.035, 5.727], [0.054, 8.947, 13.996], [2.321, 7.546, 5.69], [9.671, 9.768, 11.602], [9.616, 0.415, 19.935], [3.005, 4.048, 23.862], [5.45, 7.542, 23.91], [1.944, 9.122, 18.273], [5.77, 5.79, 22.098], [6.887, 0.542, 22.378], [1.973, 5.905, 18.428], [3.049, 5.787, 21.902], [-0.218, 3.598, 13.852], [1.808, 7.652, 20.317], [8.304, 9.29, 21.901], [6.887, 4.041, 22.384], [8.258, 7.543, 23.858], [3.004, 0.543, 23.853], [1.638, 7.539, 22.379], [5.445, 0.538, 23.903], [0.786, 4.141, 18.318], [4.433, 0.472, 20.304], [0.829, 0.155, 16.296], [8.51, 9.26, 19.77], [6.006, 7.844, 16.532], [8.251, 0.544, 23.854], [8.514, 2.37, 15.399], [0.771, 7.502, 18.62], [9.552, 5.79, 23.487], [9.945, 5.884, 17.833], [1.638, 4.042, 22.384], [4.303, 9.288, 23.481], [5.769, 2.292, 22.095], [0.524, 9.291, 22.1], [6.041, 3.794, 18.37], [2.798, 3.547, 17.899], [5.449, 4.037, 23.913], [5.004, 5.724, 18.424], [8.297, 2.296, 21.901], [4.301, 5.789, 23.489], [1.635, 0.542, 22.382], [3.048, 2.298, 21.903], [8.518, 5.769, 19.82], [6.89, 7.54, 22.383], [3.378, 2.231, 19.726], [0.519, 5.79, 22.092], [7.127, 0.656, 20.242], [6.304, 7.829, 13.824], [7.11, 7.495, 20.143], [8.796, 2.397, 19.78], [8.256, 4.048, 23.859], [3.051, 9.288, 21.897], [0.518, 2.291, 22.092], [1.838, 0.496, 20.258], [4.304, 7.532, 19.93], [2.003, 3.915, 20.201], [7.224, 4.172, 20.226], [0.656, 0.347, 18.575], [7.065, 9.529, 18.416], [9.55, 9.29, 23.488], [3.473, 5.575, 19.78], [0.2, 7.538, 23.909], [0.194, 0.542, 23.911], [4.3, 2.291, 23.488], [2.006, 2.582, 12.549], [0.198, 4.038, 23.91], [4.596, 3.812, 19.943], [3.007, 7.541, 23.852], [3.237, 9.276, 19.843], [9.549, 2.291, 23.486], [5.799, 7.601, 18.512], [5.258, 3.81, 16.488], [10.086, 8.931, 15.885], [5.774, 9.289, 22.09], [8.297, 5.792, 21.901], [8.106, 1.105, 14.301], [9.885, 9.201, 18.0], [0.289, 3.647, 16.418], [7.963, 10.018, 15.23], [4.668, 9.481, 18.317], [9.655, 7.507, 19.906], [2.901, 5.151, 15.546], [9.697, 8.204, 10.258], [4.631, 8.426, 13.735], [0.092, 2.244, 18.617], [3.287, 7.861, 14.711], [2.638, 1.066, 18.038], [3.555, 3.71, 16.319], [6.584, 8.841, 15.29], [10.082, 7.003, 11.814], [5.788, 0.295, 19.055], [2.119, 6.641, 15.168], [2.901, 0.361, 16.215], [5.11, 9.84, 14.744], [9.821, 4.249, 19.851], [9.665, 0.852, 13.579], [5.221, 1.846, 18.374], [7.77, 2.745, 18.193], [7.49, 5.855, 17.927]]}, "run_times": ["melt and quench of 2 cells with the learned potential PET-MAD, 64 runs (168 atoms): 3,401 to 5,595 s each on 4 vCPUs (AMD EPYC, Intel Xeon).", "r²SCAN relaxation, 128 runs (168 atoms): 415 to 2,333 s each on 16 vCPUs (AMD EPYC, Intel Xeon).", "HSE06 single point, 4 runs (168 atoms): 967 to 1,011 s each on 16 vCPUs (AMD EPYC)."]}